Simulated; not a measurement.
{"formula": "SmH2", "space_group": "Fm-3m", "property": "vacancy", "of": {"defect": "H vacancy", "charge": 0}, "method": {"name": "r²SCAN supercell, relaxed in a fixed cell", "program": "our DFT code", "known_error": "In 25 pure metals the vacancy's energy was 0.3 eV from the measured one on average and up to 1.1 eV off; no alloy or metallic compound was checked, and of magnetic compounds only two oxides, whose O vacancies were 0.3 and 0.9 eV too high."}, "notes": ["It is in a supercell of 48 atoms that repeats every 9.3 Å.", "Its cell was run without spin, so no moment was looked for.", "The 4f electrons of Sm are held in the core, so their moments are left out, and their number can't change beside a vacancy.", "In the compound the chemical potential of H is at most its element's, and wherever it is lower, the vacancy costs less by as much.", "The remaining notes are on the crystal's structure and ground state.", "Sm is calculated as trivalent, with its 4f electrons held in the core, so their moment and levels are left out. Its PAW file is pslibrary's, regenerated with an added f projector that was set by agreement with VASP."], "values": {"formation_energy_with_its_atom_put_in_its_element_eV": 1.57, "the_same_with_no_atom_moved_eV": 1.62, "element_as": "H₂ molecules", "change_of_net_moment_without_4f_moments_muB": null}, "structure": {"cell": {"a": 5.372}, "sites": [["Sm", "4a", 0, 0, 0], ["H", "8c", 0.25, 0.25, 0.25]], "relaxed_in": "r²SCAN", "starting_structure": "a measured one from the Crystallography Open Database"}, "ground_state": {"method": "r²SCAN", "program": "our DFT code", "energy_above_hull_meV_per_atom": 0, "magnetic_order_without_4f_moments": "none"}, "notes_on_the_results": {"notes": ["Relaxing moves the nearest atoms: 4 Sm by 0.05 Å outwards; 6 H by under 0.01 Å.", "A learned potential (PET-OMat) gave DFT its first guess, and found no other low minimum by pushing the atoms around this vacancy."]}, "run_times": {"this_property": ["The learned potential PET-OMat, relaxations of a supercell with a vacancy (47 atoms, 1 defect position): 29 s on 16 vCPUs (AMD EPYC).", "Our DFT code, r²SCAN relaxation in a fixed cell, 2 runs (3×3×3 k-mesh): 10 s (48 atoms, 3 steps) and 11 s (47 atoms, 4 steps) on 16 vCPUs (AMD EPYC).", "Our DFT code, r²SCAN single point, 3 runs: from 3 s (3 atoms, 432 k-points) to 21 s (47 atoms, 3×3×3 k-mesh) on 4 vCPUs (AMD EPYC), summing to 31 s.", "Our DFT code, r²SCAN single point (47 atoms, 7×7×7 k-mesh): 28 s on 16 vCPUs (AMD EPYC).", "Together these used 23 vCPU-minutes.", "Its runs, timed or not, include those on the perfect crystal, but not any shared ones behind its element's energy."]}}